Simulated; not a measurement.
{"formula": "WMoTe4", "space_group": "P-6m2", "property": "band gap", "method": {"name": "HSE06, without phonons or spin–orbit coupling, but for the values that name the coupling", "program": "dft", "known_error": "In our tests on 150 semiconductors to which it gave 1 to 4 eV, HSE06 missed the measured gap by 0.3 eV on average, and was up to about 1 eV too narrow in ionic ones."}, "notes": ["HSE06's band edges were sought on its k-mesh, at points where the ground state's bands lie at or near their edges, and where its own levels pointed to a narrower gap. So a place that symmetry doesn't fix is usually taken from those bands, and is only rough.", "The change that spin–orbit coupling makes to the gap is from HSE06 made self-consistent with it.", "In our tests on 16 gaps under 4 eV, HSE06 with the coupling was 0.2 eV narrower than measured on average, and it can be 1 eV narrower in an ionic crystal.", "Coordinates of k are in the reciprocal axes of the conventional cell."], "caution": "The crystal's structure or ground state is in some doubt; see the notes after the results.", "structure": {"cell": {"a": 3.54, "c": 14.195}, "sites": [["W", "1a", 0, 0, 0], ["Mo", "1d", "1/3", "2/3", 0.5], ["Te", "2g", 0, 0, 0.3736], ["Te", "2h", "1/3", "2/3", 0.1267]], "relaxed_in": "r²SCAN+rVV10", "starting_structure": "a calculated one from the Alexandria database"}, "values": {"band_gap_eV": 1.2, "gap_type": "indirect", "valence_top_at": "K", "conduction_bottom_at": "near k = (0.2, 0.2, 0)", "least_direct_gap_eV": 1.28, "least_direct_gap_at": "K", "band_gap_with_spin_orbit_eV": 0.85, "least_direct_gap_with_spin_orbit_eV": 0.92}, "ground_state": {"method": "r²SCAN+rVV10", "program": "dft", "energy_above_hull_meV_per_atom": 15, "band_gap_eV": 0.91, "band_gap_with_spin_orbit_eV": 0.65, "magnetic_order": "none"}, "notes_on_the_results": {"notes": ["The remaining notes are on the crystal's structure and ground state.", "Another structure of this formula, one from Alexandria in space group Cm, lies 7 meV per atom below the crystal."]}, "run_times": {"this_property": ["HSE06 single point with band energies, 2 runs (6 atoms): 7 s (50 k-points, bands at 1 k-point) and 21 s (128 k-points, bands at 4 k-points) on 16 vCPUs (AMD EPYC).", "HSE06 single point (6 atoms, 128 k-points): 14 s on 16 vCPUs (AMD EPYC).", "HSE06+SOC single point with band energies (6 atoms, 50 k-points, bands at 1 k-point): 76 s on 16 vCPUs (Intel Xeon).", "Together these used 31 vCPU-minutes."]}}